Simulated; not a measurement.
{"formula": "ZnSnO3", "space_group": "R3c", "property": "relaxed structure and formation energy", "method": {"name": "r²SCAN", "program": "our DFT code", "known_error": "On oxides and halides in our tests, it missed measured formation enthalpies by 0.07 eV per atom and volumes by 1% on average. Its competing phases and elements may have used one too. Put on one zero, their energies agreed within 0.13 meV per atom in nine of ten, but about one magnetic run in fifty ended in another state."}, "notes": ["A learned potential took the relaxation's first steps, and DFT finished it. No distortion of lower symmetry was looked for, except any that an order of spins or orbitals brings, so the crystal may be unstable against one.", "The values with spin–orbit coupling rest on a further run, with no atom moved. All the others leave it out.", "The hull is built from a list of measured and predicted phases of these elements, in the same method. Most of those were relaxed by a learned potential and then loosely by DFT, which in a few left the potential's cell as it was.", "The formation energy is relative to hcp Zn, grey Sn and O₂ molecules.", "The gap of an oxide of Zn, Cd, In or tetravalent Sn in r²SCAN is often half the real one."], "structure": {"cell": {"a": 5.27, "c": 14.02}, "sites": [["Zn", "6a", 0, 0, 0], ["Sn", "6a", 0, 0, 0.2179], ["O", "18b", 0.0358, 0.3569, 0.2876]], "relaxed_in": "r²SCAN", "before_relaxation": {"source": "a calculated one from the Materials Project", "space_group": "R3c", "cell": {"a": 5.351, "c": 14.224}, "sites": [["Zn", "6a", 0, 0, 0], ["Sn", "6a", 0, 0, 0.2178], ["O", "18b", 0.0362, 0.3581, 0.2868]]}}, "values": {"formation_energy_eV_per_atom": -1.744, "energy_above_hull_meV_per_atom": 32, "cohesive_energy_eV_per_atom": 4.39, "band_gap_eV": 2.0, "gap_is_direct": true, "least_direct_gap_eV": 2.0, "density_g_per_cm3": 6.86, "volume_Å3_per_atom": 11.24, "magnetic_order": "none", "formation_energy_with_spin_orbit_eV_per_atom": -1.739, "band_gap_with_spin_orbit_eV": 1.99, "least_direct_gap_with_spin_orbit_eV": 1.99, "dimensions_of_bonding": 3, "is_polar": true, "nearest_neighbours_Å": {"Zn–O": 1.99, "Sn–O": 2.04}, "neighbours": {"Zn": "6 O (3 at 1.99 and 3 at 2.33 Å) [ZnO₆ octahedron, uneven bonds, angles 73 to 110°]", "Sn": "6 O (3 at 2.04 and 3 at 2.10 Å) [SnO₆ octahedron, angles 83 to 99°]", "O": "2 Zn at 1.99 and 2.33 Å and 2 Sn at 2.04 and 2.10 Å"}, "shortest_distances_of_other_pairs_Å": {"Zn–Sn": 3.06, "Zn–Zn": 3.84, "Sn–Sn": 3.84}, "lowest_mixture_of_other_formulas": [{"formula": "SnO2", "space_group": "P4_2/mnm", "share_of_atoms": 0.6, "formation_energy_eV_per_atom": -1.869, "structure_is_from": "the Materials Project"}, {"formula": "ZnO", "space_group": "P6_3mc", "share_of_atoms": 0.4, "formation_energy_eV_per_atom": -1.636, "structure_is_from": "the Materials Project"}], "energy_above_that_mixture_meV_per_atom": 32}, "measured": ["Measured: band gap 3.4 eV."], "notes_on_the_results": {"notes": ["Through its 6 O, Zn shares a face with 1 Sn, edges with 3 Sn, and corners with 6 Zn (Zn–O–Zn 125°) and 3 Sn. Through its 6 O, Sn shares a face with 1 Zn, edges with 3 Zn, and corners with 3 Zn and 6 Sn (Sn–O–Sn 136°).", "Only estimates put some other structures of this formula higher, so one may still be lower. They rest partly on a stored DFT result in VASP's r²SCAN+rVV10, shifted by a fit to the scale of our DFT code's r²SCAN, and partly on a structure that a learned potential relaxed, and DFT didn't. The nearest are in space groups R-3 and Pnma, and are estimated to lie about 20 and 40 meV per atom higher.", "The relaxed crystal is itself among the listed phases, one from the Materials Project, and the Materials Project or the COD lists a sample in its space group.", "No moments survive from a start with parallel spins.", "The band gap is direct, at Γ."]}, "run_times": {"relaxation_and_ground_state": ["Our DFT code, r²SCAN single point, 3 runs (10 atoms): from 4 s (4×4×4 k-mesh) to 10 s (108 k-points, spin-polarised) on 4 vCPUs, summing to 20 s.", "Our DFT code, r²SCAN relaxation (10 atoms, 108 k-points, 5 steps): 3 s on one H100 GPU.", "Our DFT code, r²SCAN single point with band energies, 2 runs (10 atoms, 108 k-points): 14 s (bands at 3 k-points) and 27 s (bands at 65 k-points) on 4 vCPUs (AMD EPYC 7R43).", "Our DFT code, r²SCAN+SOC single point with band energies (10 atoms, 4×4×4 k-mesh, bands at 7 k-points): 12 s on 4 vCPUs (Intel Xeon 6975P-C).", "Together these used 4.9 vCPU-minutes and 3 s of an H100."]}}